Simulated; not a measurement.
{"formula": "Sr2CuO2(CO3)", "space_group": "I4/m", "property": "Bader charges", "method": {"name": "r²SCAN+U (U = 3 eV on Cu), with Bader's analysis of the density", "program": "our DFT code", "known_error": "In our tests on over 100 crystals, our DFT code's and VASP's mean charges of an element differed by 0.01 e in the median, and by about 0.3 e at most, in perchlorates, where our DFT code's match a calculation with all the electrons."}, "notes": ["A Bader charge is not an oxidation state: in a salt it's usually smaller, and in an alloy it also counts how the atoms share the space.", "Our own script averages the atoms' charges, and gives any maximum of the density on a bond between two like atoms of a non-metal or metalloid to those atoms.", "The remaining notes are on the crystal's structure and ground state.", "In our tests on ten oxides and oxychlorides of divalent Cu, the gap in r²SCAN with a U missed measured ones by 0.4 eV on average, and was from 1.0 too narrow to 0.4 too wide.", "r²SCAN+U can choose the wrong magnetic order, or give one to a crystal that really has none."], "structure": {"cell": {"a": 7.809, "c": 15.006}, "sites": [["Sr", "4e", 0, 0, 0.1284], ["Sr", "4e", 0, 0, 0.3516], ["Sr", "8g", 0, 0.5, 0.1357], ["Cu", "8f", 0.25, 0.25, 0.25], ["C", "8h", 0.2449, 0.2641, 0], ["O", "8h", 0.0789, 0.2659, 0], ["O", "16i", 0.0001, 0.2499, 0.2394], ["O", "16i", 0.1744, 0.2367, 0.4256]], "relaxed_in": "r²SCAN+U (U = 3 eV on Cu)", "starting_structure": "a calculated one from the Alexandria database"}, "values": {"mean_charges_e": {"Sr": 1.63, "Cu": 1.1, "C": 2.36, "O": -1.34}, "mean_basin_volumes_Å3": {"Sr": 16.4, "Cu": 10.0, "C": 2.9, "O": 13.7}}, "ground_state": {"method": "r²SCAN+U", "program": "our DFT code", "energy_above_hull_meV_per_atom": 19, "magnetic_order": "antiferromagnetic"}, "run_times": {"this_property": ["Our DFT code, r²SCAN+U single point with Bader charges (36 atoms, 5×5×5 k-mesh, spin-polarised): 85 s on 16 vCPUs (AMD EPYC)."]}}